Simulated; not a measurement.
{"formula": "Cu5Sn", "space_group": "F-43m", "property": "relaxed structure and formation energy", "method": {"name": "r²SCAN", "program": "dft", "known_error": "On alloys and other crystals with few anions or none in our tests, it missed measured formation enthalpies by 0.05 eV per atom and volumes by 1.5% on average. Its competing phases and elements may have used any of our builds. Put on one zero, their energies agreed within 0.13 meV per atom in nine of ten, but about one magnetic run in fifty ended in another state."}, "notes": ["A learned potential took the relaxation's first steps, and DFT finished it. No distortion of lower symmetry was looked for, except any that an order of spins or orbitals brings, so the crystal may be unstable against one.", "The values with spin–orbit coupling rest on a further run, with no atom moved. All the others leave it out.", "The hull is built from a list of measured and predicted phases of these elements, in the same method. Most of those were relaxed by a learned potential and then loosely by DFT, which in a few left the potential's cell as it was.", "In our tests the cohesive energies of 22 transition metals missed by 0.4 eV per atom on average, and a compound carries its elements' errors in proportion.", "The states at the Fermi level are averaged over about 0.1 eV.", "A label such as Cu1 counts that element's sites, in the structure's order.", "The formation energy is relative to fcc Cu and grey Sn.", "r²SCAN puts grey tin, the reference for Sn, about 0.1 eV per atom too far below white tin, the metal (against the real difference in Mehl et al., arXiv:2010.07168). So a metal's formation energy can be about 0.1 eV too high for each Sn atom, as our fit to measured intermetallics also finds, with a wide scatter. That changes its energy above the hull only where elemental Sn is a competing phase."], "structure": {"cell": {"a": 6.846}, "sites": [["Cu", "4a", 0, 0, 0], ["Cu", "16e", 0.6255, 0.6255, 0.6255], ["Sn", "4c", 0.25, 0.25, 0.25]], "relaxed_in": "r²SCAN", "before_relaxation": {"source": "a calculated one from the Open Quantum Materials Database", "space_group": "F-43m", "cell": {"a": 6.917}, "sites": [["Cu", "4a", 0, 0, 0], ["Cu", "16e", 0.6256, 0.6256, 0.6256], ["Sn", "4c", 0.25, 0.25, 0.25]]}}, "values": {"formation_energy_eV_per_atom": 0.089, "energy_above_hull_meV_per_atom": 89, "cohesive_energy_eV_per_atom": 3.7, "band_gap_eV": 0.0, "states_at_fermi_level_per_eV_per_atom": 0.41, "unenhanced_sommerfeld_coefficient_mJ_per_K2_per_mol_of_atoms": 0.96, "density_g_per_cm3": 9.04, "volume_Å3_per_atom": 13.37, "magnetic_order": "none", "formation_energy_with_spin_orbit_eV_per_atom": 0.091, "band_gap_with_spin_orbit_eV": 0.0, "states_at_fermi_level_with_spin_orbit_per_eV_per_atom": 0.4, "dimensions_of_bonding": 3, "is_polar": false, "nearest_neighbours_Å": {"Cu–Cu": 2.41, "Cu–Sn": 2.84}, "neighbours": {"Cu1": "12 Cu at 2.84 Å and 4 Sn at 2.96 Å", "Cu2": "9 Cu (3 at 2.41, 3 at 2.43 and 3 at 2.84 Å) and 3 Sn at 2.84 Å [icosahedron]", "Sn": "16 Cu (12 at 2.84 and 4 at 2.96 Å)"}, "lowest_mixture_of_other_formulas": [{"formula": "Cu", "share_of_atoms": 0.833}, {"formula": "Sn", "share_of_atoms": 0.167}], "energy_above_that_mixture_meV_per_atom": 89}, "measured": ["Measured on SnCu5 (phase not stated): band gap 0 eV (metallic, no gap)."], "notes_on_the_results": {"notes": ["Another structure of this formula, one from our own calculations in space group P-62m, lies 48 meV per atom below the crystal. That structure has a formation energy of 0.042 eV per atom and 13.2 Å³ per atom, and is listed with 6 atoms in its primitive cell. On its own mesh of k-points, that structure's gap is zero in r²SCAN.", "No lower state came from starting with parallel spins."]}, "run_times": {"relaxation_and_ground_state": ["The learned potential PET-MAD, first guess at the structure, which DFT may not use (6 atoms): 9 s on 4 vCPUs (AMD EPYC).", "r²SCAN single point, 5 runs (6 atoms): from 8 s (432 k-points, light settings) to 14 s (10×10×10 k-mesh) on 4 vCPUs (Intel Xeon), summing to 54 s.", "r²SCAN relaxation (6 atoms, 8×8×8 k-mesh, 5 steps): 15 s on 4 vCPUs (Intel Xeon).", "r²SCAN single point with band energies (6 atoms, 8×8×8 k-mesh, bands at 108 k-points): 22 s on 4 vCPUs (Intel Xeon).", "r²SCAN single point with density of states (6 atoms, 6×6×6 k-mesh, 12×12×12 k-mesh for the density of states): 13 s on 4 vCPUs (Intel Xeon).", "r²SCAN+SOC single point with density of states (6 atoms, 6×6×6 k-mesh, 12×12×12 k-mesh for the density of states): 7 s on 16 vCPUs (Intel Xeon).", "Together these used 9.4 vCPU-minutes."]}}